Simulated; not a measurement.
{"formula": "KYP4O12", "space_group": "P2_1", "property": "Bader charges", "method": {"name": "r²SCAN, with Bader's analysis of the density", "program": "our DFT code", "known_error": "In our tests on over 100 crystals, our DFT code's and VASP's mean charges of an element differed by 0.01 e in the median, and by about 0.3 e at most, in perchlorates, where our DFT code's match a calculation with all the electrons."}, "notes": ["Sites are numbered by element in the order of the structure's list, and are given only where an element's atoms differ by 0.05 e or more.", "A Bader charge is not an oxidation state: in a salt it's usually smaller, and in an alloy it also counts how the atoms share the space.", "Our own script averages the atoms' charges, and gives any maximum of the density on a bond between two like atoms of a non-metal or metalloid to those atoms.", "The remaining notes are on the crystal's structure and ground state.", "The gap in r²SCAN is typically 20 to 30% too narrow, by our tests."], "values": {"mean_charges_e": {"K": 0.89, "Y": 2.42, "P": 3.88, "O": -1.57}, "charges_of_unlike_sites_e": {"O1": -1.55, "O2": -1.61, "O3": -1.55, "O4": -1.55, "O5": -1.55, "O6": -1.61, "O7": -1.61, "O8": -1.55, "O9": -1.55, "O10": -1.56, "O11": -1.54, "O12": -1.62}, "mean_basin_volumes_Å3": {"K": 19.8, "Y": 12.1, "P": 2.9, "O": 16.0}}, "structure": {"cell": {"a": 7.238, "b": 8.316, "c": 7.862, "beta": 91.64}, "sites": [["K", "2a", 0.233, -0.0131, 0.2804], ["Y", "2a", 0.2628, 0.3018, 0.7572], ["P", "2a", 0.0635, 0.9264, 0.905], ["P", "2a", 0.115, 0.5541, 0.401], ["P", "2a", 0.4014, 0.719, 0.9029], ["P", "2a", 0.4973, 0.4526, 0.3802], ["O", "2a", 0.0252, 0.709, 0.3532], ["O", "2a", 0.0355, 0.4136, 0.2793], ["O", "2a", 0.0751, 0.3984, 0.9618], ["O", "2a", 0.1103, 0.4977, 0.58], ["O", "2a", 0.18, 0.0725, 0.9281], ["O", "2a", 0.1889, 0.7692, 0.8913], ["O", "2a", 0.3235, 0.5659, 0.3421], ["O", "2a", 0.3337, 0.0548, 0.6151], ["O", "2a", 0.4137, 0.5563, 0.8265], ["O", "2a", 0.4648, 0.352, 0.5334], ["O", "2a", 0.4752, 0.7479, 0.0791], ["O", "2a", 0.4899, 0.3438, 0.2137]], "relaxed_in": "r²SCAN", "starting_structure": "a measured one from the Crystallography Open Database"}, "ground_state": {"method": "r²SCAN", "program": "our DFT code", "energy_above_hull_meV_per_atom": 0, "magnetic_order": "none"}, "run_times": {"this_property": ["Our DFT code, r²SCAN single point with Bader charges (36 atoms, 90 k-points): 75 s on 16 vCPUs (Intel Xeon)."]}}